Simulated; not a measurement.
{"formula": "Ba3Al10GeO20", "space_group": "C2/m", "property": "large polarons", "method": {"name": "r²SCAN, by Fröhlich's model and Feynman's solution of it, from the band masses, the Born charges and the vibrations at Γ", "program": "dft", "known_error": "In our tests on six simple semiconductors and halides, the electrons' coupling lay within 20% of the value that follows from measurements in five (listed by Devreese, arXiv:cond-mat/0004497) and was half of it in CuCl (whose measured phonon we took from memory), and holes, edges of d or f bands and compounds of Pb, Bi or Po weren't tested."}, "notes": ["Masses are in electron masses, at the polar phonons' energy from each band edge, and α is the Fröhlich coupling. The model leaves out short-range forces, which can trap a carrier whatever its α.", "Here k is in the reciprocal vectors of the cell that is given.", "The remaining notes are on the crystal's structure and ground state.", "The gap in r²SCAN is typically 20 to 30% too narrow, by our tests."], "structure": {"cell": {"a": 15.6, "b": 11.344, "c": 4.956, "beta": 107.66}, "sites": [["Ba", "2a", 0, 0, 0], ["Ba", "4i", 0.2785, 0, 0.2527], ["Al", "4h", 0, 0.366, 0.5], ["Al", "8j", 0.1359, 0.2888, 0.1656], ["Al", "8j", 0.1466, 0.14, 0.6609], ["Ge", "2b", 0, 0.5, 0], ["O", "4i", 0.1056, 0, 0.5364], ["O", "4i", 0.4376, 0, 0.6157], ["O", "8j", 0.0693, 0.3809, 0.8922], ["O", "8j", 0.0855, 0.2569, 0.4387], ["O", "8j", 0.138, 0.1526, 0.0039], ["O", "8j", 0.2392, 0.3572, 0.3091]], "relaxed_in": "r²SCAN", "starting_structure": "a guess, made by putting other elements into another crystal's structure, and relaxing or resizing it with learned potentials"}, "values": {"electron_frohlich_coupling": 2.43, "electron_polaron_binding_meV": 147, "electron_polaron_mass_m_e": 0.68, "hole_frohlich_coupling": 7.53, "hole_polaron_binding_meV": null, "hole_polaron_mass_m_e": null, "mean_longitudinal_polar_phonon_meV": 59}, "ground_state": {"method": "r²SCAN", "program": "dft", "energy_above_hull_meV_per_atom": 0, "magnetic_order": "none"}, "notes_on_the_results": {"notes": ["ε∞ is 3.01 and ε₀ is 9.84, and 1/ε∞ − 1/ε₀, as a mean over directions, is 0.229. The longitudinal polar modes that screen most lie between 15 and 119 meV. One mean stands for them only roughly.", "Electrons, at Γ: the conductivity mass is 0.42, and α uses ⟨√m⟩² = 0.42. Summed over the polar modes, α is 2.43, and with a mean phonon of 59 meV the length √(ħ/2mω) is 12.4 Å. The polaron is bound by 147 meV, and its mass is 0.68.", "Holes, at the zone-boundary point k = (1, 0, 0): the conductivity mass is 3.7, and α uses ⟨√m⟩² = 4.0. Summed over the polar modes, α is 7.53, and with a mean phonon of 58 meV the length √(ħ/2mω) is 4.1 Å. The polaron is bound by 519 meV, and its mass is 120. By direction and band, the masses run from about 2.3 to 8.6 or more, so one mass stands for them only roughly. The polaron's binding and mass count as no value, since so strongly coupled a carrier may well trap itself and hop, which a large polaron's model doesn't describe."]}, "run_times": {"this_property": ["r²SCAN DFPT Γ-point phonons, permittivity and Born charges with their ground state (34 atoms, 24 k-points, further k-points of its own for the field's response): 62 s on 16 vCPUs (AMD EPYC).", "r²SCAN single point with band energies, 2 runs (34 atoms, 24 k-points, bands at 105 k-points): 51 to 55 s each on 16 vCPUs (Intel Xeon).", "Together these used 45 vCPU-minutes."]}}